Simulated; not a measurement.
{"material": "amorphous SiO₂/largely crystalline HfO₂ with an oxide layer of 50% Tb and 50% W", "family": "dipole layers between amorphous silica and largely crystalline hafnia", "design": {"dopant": "W", "codopant": "Tb", "share": 50}, "added_cations_1e14_per_cm2": {"Tb": 3.63, "W": 3.63}, "method": "Learned potentials made this structure. NEP89 quenched the two films, and PET-MAD relaxed them, and then, with every mass set to 25 u, melted the middle of the stack at 5000 K, held it at 3200 K for 4.5 ps, cooled it to 1400 K in 9 ps and then to 100 K, and relaxed it. r²SCAN in our DFT code at 500 eV (PAW, Γ point, dipole correction) then relaxed it for up to 12 steps, towards 0.12 eV/Å. Atoms tagged 0 stayed where the potentials put them, and those tagged 2 moved as one body. The undoped stacks' and crystalline oxides' values were calculated beforehand in our DFT code, with the same PAW files. A threshold shift is the vacuum step of a blank, which is the same stack with a layer of HfO₂, less this stack's. The learned potential is poor for open 4f shells, so it melted Y in place of Tb, and only the DFT relaxation tells the two apart. There Tb is trivalent, with its 4f electrons held in the core, so their levels are left out of the gap.", "check_against_measurements": "This method missed its check: for six elements, differences between mean shifts were 0.32 V off, where 0.25 was allowed and predicting no change gives 0.44. That supports a large change's direction, and not its size. The other quantities are unchecked. No measured shift was compared for Tb. No measured shift was compared for W.", "limits": "There is no silicon channel, gate metal or fixed charge, and the layer was put at the interface by hand. The potentials have no explicit long-range electrostatics. PET-MAD's energies favour large dipoles more than r²SCAN's do, so it probably exaggerates differences between layers. The slab's free faces can set its gap. The melt's height is fixed by an assumed volume for each oxide, which the added thickness mostly repeats.", "note": "This is one small glass. Its step scatters from glass to glass by 0.6 to 1.2 V, depending on the layer, so only the mean of many is a prediction. A state's shares are as our DFT code divides it among the atoms, and another division would give other shares.", "caution": "Some of these results are doubtful; see the notes after them.", "zero_of_the_shifts": "The blank only adds HfO₂ to HfO₂, which should shift nothing, yet its vacuum step lies 0.26 ± 0.05 V from that of the stack with no layer, for an unknown cause. So the zero of these shifts is unsure by about that much, and those from the blank were mostly more negative than the measured ones. This layer's mean shift is negative from the blank and positive from the stack with no layer, so the calculation doesn't show which way it moves a threshold.", "threshold_shift_of_all_cells_V": {"mean": -0.208, "standard_error": 0.063, "cells": 125, "mean_from_the_stack_with_no_layer": 0.048}, "r2SCAN": {"vacuum_step_hafnia_less_silica_eV": -0.426, "slab_gap_eV": 3.632, "highest_filled_state_shares": {"O": 0.95, "Si": 0.0, "Hf": 0.05, "W": 0.0, "Tb": 0.0}, "lowest_empty_state_shares": {"O": 0.38, "Si": 0.0, "Hf": 0.02, "W": 0.57, "Tb": 0.03}, "threshold_shift_V": -1.403, "largest_force_left_eV_per_angstrom": 0.44, "dopants": {"Tb": {"effective_coordination_number": 5.06, "oxygen_bond_angstrom": 2.246, "share_of_its_oxygens_on_Si": 0.2, "share_of_its_oxygens_on_Hf": 0.45}, "W": {"effective_coordination_number": 4.15, "oxygen_bond_angstrom": 1.806, "share_of_its_oxygens_on_Si": 0.06, "share_of_its_oxygens_on_Hf": 0.38}}, "Si_O_Si_bridges": 46, "oxygens_on_one_Si": 4, "O_O_bonds": 0}, "structure_from_the_learned_potentials": {"cell_angstrom": [10.5, 10.5, 30.0], "elements": "O O Si O O Si O O O O Si Si O Si O O Si Si Si O Si O O O Si Si O O O O Si Si O O O O Si O O O O O Si O Si Si O Si O O O O Si O O O O O O O O Si O Si Si Si O O Si O O O O O Hf O O O O O O Hf Hf Hf Hf O Hf Hf O O O O O O O Hf O Hf O O O O O O Hf O Hf Hf O O Hf O Hf O O O O O Hf Hf Hf O O Hf O O O Hf O O O Hf Hf O O Hf O O O O Hf Hf O O W W Tb O Tb O O O W O W O O O O Tb O O O O O O O O O Tb", "tags": "10011100110111100111001010010100011010000001010000110001011001111111010121122121211112211111222221211221122211222122111111112222111221221211222211111111111111111111111111", "positions_angstrom": [[9.158, 6.887, 11.455], [4.109, 6.675, 7.37], [1.584, 4.051, 7.894], [9.007, 9.551, 12.03], [6.664, 5.994, 11.201], [1.573, 4.142, 11.054], [2.352, 7.379, 5.617], [8.678, 5.124, 7.511], [3.465, 2.077, 9.868], [8.754, 3.58, 9.597], [1.629, 8.667, 6.338], [8.046, 5.898, 12.138], [0.676, 8.294, 12.518], [1.578, 8.838, 9.517], [6.742, 0.421, 11.932], [1.655, 8.47, 7.964], [7.398, 9.168, 8.427], [1.502, 7.978, 13.864], [8.131, 0.138, 11.211], [2.831, 3.516, 11.876], [3.836, 0.393, 6.195], [2.869, 3.189, 7.426], [2.846, 7.203, 13.102], [0.127, 3.354, 7.729], [2.713, 6.733, 11.504], [7.943, 5.652, 6.147], [7.91, 9.407, 5.327], [2.531, 7.854, 10.384], [6.96, 10.434, 7.506], [2.18, 10.334, 9.646], [5.672, 6.67, 7.79], [6.789, 10.482, 5.886], [5.194, 10.15, 5.645], [0.064, 8.687, 10.064], [5.0, 9.041, 12.302], [5.534, 3.272, 6.552], [9.925, 8.319, 11.518], [0.074, 8.82, 5.85], [6.182, 8.06, 8.486], [6.534, 6.389, 6.459], [7.602, 4.289, 5.274], [2.514, 9.981, 5.943], [3.943, 3.288, 6.196], [4.827, 10.367, 10.105], [9.007, 8.393, 6.052], [5.209, 10.488, 11.692], [3.984, 0.674, 7.801], [2.973, 6.073, 6.364], [8.116, 2.613, 7.177], [3.692, 1.853, 5.442], [0.256, 3.301, 11.369], [1.816, 4.291, 9.474], [9.042, 3.619, 8.025], [3.614, 4.779, 5.542], [7.008, 1.477, 5.241], [4.209, 6.084, 11.124], [8.846, 6.849, 5.5], [1.496, 5.684, 11.545], [8.474, 4.316, 12.061], [8.65, 8.45, 7.651], [5.913, 5.393, 8.758], [3.594, 0.569, 9.334], [8.842, 1.599, 11.226], [9.168, 3.183, 11.108], [4.048, 2.657, 11.25], [5.494, 5.242, 10.371], [9.363, 9.295, 17.295], [5.259, 3.706, 10.83], [7.038, 2.917, 6.011], [7.85, 9.855, 9.807], [1.665, 5.462, 7.116], [4.439, 1.386, 12.186], [0.514, 5.936, 24.752], [9.209, 7.409, 19.001], [2.698, 4.202, 20.69], [8.155, 7.677, 22.744], [5.434, 0.682, 22.939], [1.411, 9.829, 17.338], [8.199, 2.425, 24.698], [3.989, 9.433, 21.106], [0.509, 2.436, 24.758], [5.268, 9.343, 19.475], [2.561, 7.77, 20.586], [0.1, 5.857, 19.423], [5.324, 5.958, 19.409], [0.507, 9.438, 24.759], [6.907, 4.176, 24.325], [7.906, 7.646, 20.597], [9.328, 9.323, 20.889], [4.319, 0.699, 19.259], [6.483, 7.654, 19.126], [6.786, 5.898, 20.883], [8.155, 4.174, 22.74], [8.199, 9.422, 24.704], [5.434, 4.181, 22.935], [1.657, 7.687, 24.33], [0.184, 0.684, 22.942], [2.752, 0.809, 20.579], [2.904, 7.693, 22.743], [4.115, 2.481, 21.077], [9.614, 0.729, 19.118], [8.155, 0.673, 22.746], [5.434, 7.685, 22.937], [9.313, 2.402, 21.091], [5.465, 2.406, 19.37], [0.182, 7.686, 22.943], [4.319, 2.432, 23.224], [6.905, 7.677, 24.328], [7.17, 7.818, 16.31], [6.829, 2.38, 20.855], [1.655, 0.686, 24.333], [8.204, 5.921, 24.698], [9.57, 2.431, 23.227], [6.928, 0.816, 18.804], [5.758, 2.43, 24.752], [2.95, 9.438, 24.703], [5.128, 2.867, 17.186], [1.503, 2.484, 21.049], [7.909, 4.171, 20.641], [10.44, 9.188, 19.042], [0.165, 2.504, 19.487], [6.568, 4.194, 19.03], [2.11, 9.407, 14.465], [8.041, 0.665, 20.567], [2.905, 4.184, 22.739], [2.955, 5.936, 24.694], [2.952, 2.44, 24.701], [9.572, 5.93, 23.226], [1.198, 7.558, 19.005], [9.313, 4.124, 19.167], [4.074, 5.855, 21.072], [9.568, 9.433, 23.23], [6.904, 0.676, 24.33], [6.805, 9.502, 20.811], [5.761, 5.93, 24.749], [4.322, 5.933, 23.221], [9.317, 5.906, 21.082], [0.184, 4.181, 22.941], [1.539, 5.936, 20.889], [7.8, 2.948, 16.649], [1.66, 4.184, 24.328], [4.318, 9.434, 23.228], [5.757, 9.43, 24.756], [2.905, 0.69, 22.746], [5.983, 9.063, 16.014], [9.425, 4.066, 16.594], [8.523, 0.811, 17.032], [4.002, 7.661, 19.239], [5.394, 7.15, 13.095], [3.98, 4.06, 19.106], [2.446, 1.542, 15.825], [1.552, 9.65, 20.367], [1.445, 0.076, 15.755], [1.4, 4.198, 19.0], [6.221, 4.296, 16.584], [4.988, 9.445, 17.419], [1.928, 1.587, 18.792], [7.932, 5.338, 16.636], [5.28, 5.665, 17.297], [2.741, 3.034, 17.491], [6.922, 0.018, 15.584], [7.492, 6.534, 13.494], [0.563, 7.366, 14.98], [10.422, 5.53, 17.232], [9.878, 4.075, 14.952], [10.307, 0.552, 15.365], [4.886, 8.338, 14.826], [5.759, 4.46, 14.936], [10.38, 2.61, 17.278], [9.313, 7.311, 16.396]]}, "structure_after_r2SCAN": {"cell_angstrom": [10.5, 10.5, 30.0], "elements": "O O Si O O Si O O O O Si Si O Si O O Si Si Si O Si O O O Si Si O O O O Si Si O O O O Si O O O O O Si O Si Si O Si O O O O Si O O O O O O O O Si O Si Si Si O O Si O O O O O Hf O O O O O O Hf Hf Hf Hf O Hf Hf O O O O O O O Hf O Hf O O O O O O Hf O Hf Hf O O Hf O Hf O O O O O Hf Hf Hf O O Hf O O O Hf O O O Hf Hf O O Hf O O O O Hf Hf O O W W Tb O Tb O O O W O W O O O O Tb O O O O O O O O O Tb", "tags": "10011100110111100111001010010100011010000001010000110001011001111111010121122121211112211111222221211221122211222122111111112222111221221211222211111111111111111111111111", "positions_angstrom": [[9.403, 6.817, 11.78], [4.109, 6.675, 7.37], [1.584, 4.051, 7.894], [9.214, 9.507, 12.047], [7.031, 5.92, 10.958], [1.688, 4.132, 11.044], [2.352, 7.379, 5.617], [8.678, 5.124, 7.511], [3.542, 2.06, 9.884], [8.809, 3.557, 9.607], [1.629, 8.667, 6.338], [8.158, 5.796, 12.162], [0.909, 8.32, 12.823], [1.746, 8.745, 9.551], [6.913, 0.287, 11.984], [1.655, 8.47, 7.964], [7.398, 9.168, 8.427], [1.939, 7.806, 13.967], [8.293, 0.052, 11.219], [2.974, 3.54, 11.849], [3.836, 0.393, 6.195], [2.869, 3.189, 7.426], [3.144, 7.048, 13.039], [0.127, 3.354, 7.729], [2.981, 6.639, 11.439], [7.943, 5.652, 6.147], [7.91, 9.407, 5.327], [2.79, 7.752, 10.307], [6.96, 10.434, 7.506], [2.343, 10.241, 9.714], [5.672, 6.67, 7.79], [6.789, 10.482, 5.886], [5.194, 10.15, 5.645], [0.316, 8.516, 10.264], [4.926, 9.185, 12.386], [5.534, 3.272, 6.552], [10.186, 8.239, 11.751], [0.074, 8.82, 5.85], [6.182, 8.06, 8.486], [6.534, 6.389, 6.459], [7.602, 4.289, 5.274], [2.514, 9.981, 5.943], [3.943, 3.288, 6.196], [5.004, 10.428, 10.106], [9.007, 8.393, 6.052], [5.344, 10.549, 11.711], [3.984, 0.674, 7.801], [2.973, 6.073, 6.364], [8.116, 2.613, 7.177], [3.692, 1.853, 5.442], [0.375, 3.281, 11.344], [1.87, 4.287, 9.458], [9.042, 3.619, 8.025], [3.614, 4.779, 5.542], [7.008, 1.477, 5.241], [4.482, 6.051, 11.133], [8.846, 6.849, 5.5], [1.684, 5.687, 11.51], [8.612, 4.214, 12.113], [8.65, 8.45, 7.651], [5.913, 5.393, 8.758], [3.708, 0.55, 9.36], [8.972, 1.532, 11.176], [9.28, 3.126, 11.102], [4.192, 2.686, 11.219], [5.715, 5.216, 10.373], [10.775, 8.763, 17.862], [5.433, 3.678, 10.804], [7.038, 2.917, 6.011], [7.943, 9.791, 9.811], [1.665, 5.462, 7.116], [4.643, 1.468, 12.181], [2.2, 5.352, 25.195], [10.865, 6.839, 19.465], [4.357, 3.64, 21.136], [9.84, 7.093, 23.186], [7.12, 0.097, 23.381], [2.835, 9.218, 17.597], [9.885, 1.841, 25.14], [5.672, 8.859, 21.528], [2.195, 1.852, 25.2], [6.965, 8.783, 19.875], [4.242, 7.215, 21.017], [1.774, 5.304, 19.861], [6.983, 5.39, 19.832], [2.193, 8.854, 25.201], [8.593, 3.592, 24.768], [9.562, 7.065, 21.052], [10.999, 8.753, 21.334], [5.944, 0.106, 19.661], [8.176, 7.066, 19.517], [8.451, 5.33, 21.313], [9.84, 3.59, 23.182], [9.885, 8.838, 25.146], [7.12, 3.597, 23.378], [3.342, 7.103, 24.772], [1.87, 0.1, 23.384], [4.41, 0.216, 21.016], [4.59, 7.108, 23.185], [5.784, 1.879, 21.528], [11.246, 0.194, 19.576], [9.84, 0.089, 23.188], [7.12, 7.1, 23.38], [10.983, 1.843, 21.542], [7.09, 1.822, 19.865], [1.868, 7.102, 23.385], [6.004, 1.848, 23.667], [8.591, 7.093, 24.771], [8.591, 7.353, 16.096], [8.501, 1.801, 21.316], [3.34, 0.102, 24.775], [9.89, 5.337, 25.141], [11.256, 1.847, 23.669], [8.519, 0.196, 19.317], [7.444, 1.846, 25.195], [4.636, 8.854, 25.145], [6.762, 2.199, 17.692], [3.177, 1.909, 21.476], [9.57, 3.599, 21.088], [12.064, 8.627, 19.484], [1.818, 1.948, 19.941], [8.197, 3.601, 19.501], [2.919, 9.005, 14.601], [9.702, 0.091, 21.046], [4.591, 3.6, 23.182], [4.641, 5.352, 25.136], [4.638, 1.855, 25.144], [11.258, 5.346, 23.669], [2.85, 7.018, 19.453], [10.957, 3.57, 19.598], [5.751, 5.278, 21.497], [11.254, 8.849, 23.672], [8.589, 0.092, 24.772], [8.467, 8.901, 21.257], [7.447, 5.346, 25.192], [6.008, 5.349, 23.663], [10.994, 5.329, 21.522], [1.87, 3.597, 23.384], [3.218, 5.378, 21.316], [9.452, 2.42, 17.154], [3.345, 3.6, 24.77], [6.003, 8.85, 23.67], [7.443, 8.845, 25.198], [4.591, 0.106, 23.188], [7.487, 8.719, 16.168], [11.058, 3.563, 17.094], [10.006, 0.286, 17.569], [5.676, 7.104, 19.656], [5.508, 7.411, 13.309], [5.614, 3.438, 19.564], [3.923, 0.946, 16.165], [3.207, 9.083, 20.798], [2.748, -0.388, 16.085], [3.054, 3.63, 19.441], [7.829, 3.648, 17.082], [6.784, 8.819, 17.774], [3.538, 0.957, 19.22], [9.476, 4.79, 17.183], [6.841, 5.026, 17.742], [4.367, 2.393, 17.921], [8.475, -0.329, 15.978], [7.369, 6.313, 13.439], [1.286, 7.015, 15.154], [12.003, 5.072, 17.664], [11.432, 3.586, 15.434], [11.631, 0.225, 15.904], [6.127, 8.551, 15.001], [7.416, 3.685, 15.439], [12.088, 2.154, 17.734], [10.559, 6.796, 16.983]]}, "notes_on_the_results": {"known_limit": "Where our DFT code holds a lanthanide's 4f shell in the core, it uses pslibrary's PAW files with an added f projector. That projector was set by agreement with VASP, so a repeat in VASP isn't wholly independent. "}, "run_times": ["melt and quench of 2 cells with the learned potential PET-MAD, 64 runs (170 atoms): 2,822 to 5,839 s each on 4 vCPUs (AMD EPYC, Intel Xeon).", "r²SCAN relaxation in our DFT code, 128 runs (170 atoms): 163 to 1,241 s each on 16 vCPUs (AMD EPYC, Intel Xeon).", "HSE06 single point in our DFT code, 3 runs (170 atoms): 606 to 1,069 s each on 16 vCPUs (AMD EPYC, Intel Xeon)."]}